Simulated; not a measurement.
{"formula": "Li2PbGeSe2S2", "space_group": "C2", "property": "spin–orbit splittings at the band edges", "method": {"name": "r²SCAN with spin–orbit coupling", "program": "dft", "known_error": "In our tests on 11 semiconductors with no atom heavier than tellurium, r²SCAN's split-off energies were typically 5% under the measured ones (in Carrier and Wei, arXiv:cond-mat/0403409), while its gaps are usually too narrow, and its spin splittings have had only one test against measurement (Sakano et al., arXiv:1205.3005)."}, "notes": ["The bands, and so the gap, were made self-consistent with spin–orbit coupling, with no atom moved.", "Coordinates of k are in the reciprocal axes of the conventional cell.", "The remaining notes are on the crystal's structure and ground state.", "The gap in r²SCAN is typically 20 to 30% too narrow, by our tests.", "With spin–orbit coupling a gap in r²SCAN is usually too narrow, so it needn't be nearer the real one than the gap without."], "structure": {"cell": {"a": 10.445, "b": 6.706, "c": 6.662, "beta": 128.58}, "sites": [["Li", "4c", 0.2513, 0, 0.2687], ["Pb", "2a", 0, 0.4678, 0], ["Ge", "2b", 0, 0.0199, 0.5], ["Se", "4c", 0.166, 0.8117, 0.8612], ["S", "4c", 0.1523, 0.2091, 0.4482]], "relaxed_in": "r²SCAN", "starting_structure": "a calculated one from the Open Quantum Materials Database"}, "values": {"r²SCAN_gap_without_the_coupling_eV": 2.17, "r²SCAN_gap_with_the_coupling_eV": 1.52, "valence_top_at": "near k = (1.03, 0, −0.42)", "conduction_bottom_at": "near k = (0.65, 0.01, −0.74)", "valence_spin_splitting_meV": 30, "valence_spin_splitting_coefficient_α_eV_Å": 0.15, "conduction_spin_splitting_meV": 760}, "ground_state": {"method": "r²SCAN", "program": "dft", "energy_above_hull_meV_per_atom": 13, "magnetic_order": "none"}, "notes_on_the_results": {"notes": ["Without the coupling, neither edge is a threefold level that lies clear of the other bands, so no split-off energy is given.", "Spins at the valence edge: the band's two branches lie 30 meV apart. The edge lies 0.115 Å⁻¹ from the zone-boundary point k = (1, 0, −0.5), where time reversal makes them meet, and 7.5 meV higher than the band there. Near that point they part by 2αk, with a linear coefficient α of 0.15 eV Å across [1 0 0] and next to nothing along it. The spins turn the opposite way to k as k goes round the point, in Dresselhaus's pattern. Their component along any one axis makes up at most 57% of their squared length, with each direction of k weighted by its splitting squared. Rashba's pattern makes up 0% of the spins' squared length, with the same weights.", "Spins at the conduction edge: the band's two branches lie 764 meV apart, with their spins roughly along [1 0 −2]. The edge is a valley away from the k-points at which time reversal makes them meet, so it has no linear coefficient."]}, "run_times": {"this_property": ["r²SCAN+SOC single point with band energies (8 atoms, 60 k-points, with a search for the band edges over many further k-points): 34 s on 16 vCPUs (Intel Xeon)."]}}